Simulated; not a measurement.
{"formula": "CuVF6", "space_group": "I4/mmm", "property": "electric field gradients and quadrupole couplings", "method": {"name": "r²SCAN", "program": "dft", "known_error": "In our tests on 74 crystals, none a known magnet or with a U, 83 quadrupole couplings lay typically 10% from the measured ones, but small ones can be far off, and in four salts with nearly degenerate d orbitals Fe's Mössbauer splittings were mostly 1.6 to 3 times too large."}, "notes": ["The gradients are for atoms at rest. Vzz is the tensor's principal value of largest size. A coupling is the size of eQVzz/h, for the isotope's tabulated quadrupole moment Q (Stone, IAEA, INDC(NDS)-0833, 2021). A site's number counts its element's sites in the structure's order.", "The gradients are those of the magnetic state, whose order, uneven filling of the orbitals or slight distortion can give a site a gradient or an asymmetry that the structure's symmetry forbids. Where it makes a site's atoms differ, the largest is given. An NQR line leaves out the hyperfine field of that order, which would split it.", "The remaining notes are on the crystal's structure and ground state.", "r²SCAN can choose the wrong magnetic order, or give one to a crystal that really has none."], "caution": "The crystal's structure or ground state is in some doubt; see the notes after the results.", "values": {"sites": {"Cu": {"Vzz_1e21_V_per_m2": -22.9, "asymmetry": 0.0, "Vzz_axis": "along c", "isotope": "63Cu", "quadrupole_coupling_size_MHz": 122, "highest_NQR_line_MHz": 61.0}, "V": {"Vzz_1e21_V_per_m2": 4.25, "asymmetry": 0.0, "isotope": "51V", "quadrupole_coupling_size_MHz": 5.34, "highest_NQR_line_MHz": 1.14}, "F1": {"Vzz_1e21_V_per_m2": 7.24, "asymmetry": 0.0}, "F2": {"Vzz_1e21_V_per_m2": 15.1, "asymmetry": 0.25}}}, "structure": {"cell": {"a": 5.343, "c": 8.087}, "sites": [["Cu", "2a", 0, 0, 0], ["V", "2b", 0, 0, 0.5], ["F", "4e", 0, 0, 0.2803], ["F", "8h", 0.2509, 0.2509, 0]], "relaxed_in": "r²SCAN", "starting_structure": "a calculated one from the Open Quantum Materials Database"}, "ground_state": {"method": "r²SCAN", "program": "dft", "energy_above_hull_meV_per_atom": 35, "magnetic_order": "ferrimagnetic"}, "notes_on_the_results": {"notes": ["By Löwdin's projections, Cu's d orbitals hold 9.11 electrons, and dxy + dx²−y² − (dxz + dyz)/2 − dz² is −0.77, with z along the axis of Vzz. These counts move charge from anions to cations, so they compare only between sites with like neighbours, and to about 0.03 electron. A positive imbalance makes Vzz more positive, but uneven p orbitals, which aren't counted, often outweigh it.", "The remaining notes are on the crystal's structure and ground state.", "The crystal's relaxation began in space group Fm-3m with 8 atoms in the primitive cell, and didn't keep that symmetry.", "The crystal lies 35 meV per atom above another structure of this formula, one from OQMD in space group P-1.", "Without a U, the gap in r²SCAN of a compound with moments on an open d shell can be several times too narrow."]}, "run_times": {"this_property": ["r²SCAN single point with electric field gradients (32 atoms, 5×5×5 k-mesh, spin-polarised): 46 s on 16 vCPUs (AMD EPYC).", "r²SCAN single point (32 atoms, 5×5×5 k-mesh, spin-polarised): 52 s on 16 vCPUs (Intel Xeon).", "Together these used 26 vCPU-minutes."]}}